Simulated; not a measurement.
{"formula": "RbLa2C6O6N6Cl", "space_group": "P6_3/m", "property": "Bader charges", "method": {"name": "r²SCAN, with Bader's analysis of the density", "program": "our DFT code", "known_error": "In our tests on over 100 crystals, our DFT code's and VASP's mean charges of an element differed by 0.01 e in the median, and by about 0.3 e at most, in perchlorates, where our DFT code's match a calculation with all the electrons."}, "notes": ["A Bader charge is not an oxidation state: in a salt it's usually smaller, and in an alloy it also counts how the atoms share the space.", "Our own script averages the atoms' charges, and gives any maximum of the density on a bond between two like atoms of a non-metal or metalloid to those atoms.", "The remaining notes are on the crystal's structure and ground state.", "The gap in r²SCAN is typically 20 to 30% too narrow, by our tests."], "structure": {"cell": {"a": 6.788, "c": 14.672}, "sites": [["Rb", "2c", "1/3", "2/3", 0.25], ["La", "4f", "1/3", "2/3", 0.5517], ["C", "12i", 0.0456, 0.2131, 0.0958], ["O", "12i", 0.0807, 0.4158, 0.0834], ["N", "12i", 0.0465, 0.2214, 0.5991], ["Cl", "2d", "2/3", "1/3", 0.25]], "relaxed_in": "r²SCAN", "starting_structure": "a calculated one from the Materials Project"}, "values": {"mean_charges_e": {"Rb": 0.91, "La": 2.27, "C": 1.86, "O": -1.3, "N": -1.34, "Cl": -0.76}, "mean_basin_volumes_Å3": {"Rb": 27.7, "La": 18.0, "C": 4.2, "O": 13.5, "N": 13.8, "Cl": 33.9}}, "ground_state": {"method": "r²SCAN", "program": "our DFT code", "energy_above_hull_meV_per_atom": 11, "magnetic_order": "none"}, "notes_on_the_results": {"notes": ["The basins leave out 2% of the cell, where the density is under 0.001 electrons per bohr³."]}, "run_times": {"this_property": ["Our DFT code, r²SCAN single point with Bader charges (44 atoms, 108 k-points): 20 s on 16 vCPUs (AMD EPYC)."]}}